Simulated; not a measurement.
{"formula": "Ba2BiAt", "space_group": "R-3m", "property": "effective masses", "method": {"name": "r²SCAN+rVV10 without spin–orbit coupling or phonons, as the bare bands' conductivity masses, averaged over each edge's carriers at 300 K", "program": "The DFT code and BoltzTraP2 26.3.1", "known_error": "Without spin–orbit coupling, masses in compounds of Tl, Pb, Bi, Po or At can be far off, and in our tests on two lead chalcogenides were about four times the measured ones or more."}, "notes": ["A carrier's mass is the harmonic mean over directions.", "The distance to the next band is the least at one k-point, among the states within 0.1 eV of the edge.", "Spin–orbit coupling on its heavy atoms can change the masses markedly.", "Spin–orbit coupling splits a degenerate valence top, and can make the holes' density-of-states mass lighter.", "Coordinates of k are in the reciprocal axes of the conventional cell.", "The remaining notes are on the crystal's structure and ground state.", "Nearly all the compounds of At from which the hull is built are copies of like elements' compounds, so a missing competing phase is likelier than usual.", "Spin–orbit coupling, left out unless a result names it, is strong in At. In our r²SCAN tests it raised four astatides' formation energies by 0.2 eV per At atom, lowered KAtF₄'s by as much, and narrowed the astatides' gaps by up to 0.9 eV.", "The ground state's two gaps alone don't show whether spin–orbit coupling has inverted the bands.", "Without spin–orbit coupling, the gap in r²SCAN+rVV10 of a compound of Pb, Bi or Po can be far wider than the real one, as it is in PbTe and Bi₂Te₃.", "With spin–orbit coupling a gap in r²SCAN+rVV10 is usually too narrow, unless the bands are inverted, so it needn't be nearer the real one than the gap without."], "caution": "Some of these results are doubtful; see the notes after them.", "structure": {"cell": {"a": 5.129, "c": 25.035}, "sites": [["Ba", "6c", 0, 0, 0.261], ["Bi", "3a", 0, 0, 0], ["At", "3b", 0, 0, 0.5]], "relaxed_in": "r²SCAN+rVV10", "starting_structure": "a guess, made by putting other elements into another crystal's structure, with its cell estimated from like compounds, by learned potentials and a fit to DFT's volumes"}, "values": {"electron_mass_mₑ": 0.39, "electron_masses_by_direction_mₑ": {"in the ab plane": 0.4, "along c": 0.39}, "electron_density_of_states_mass_mₑ": 0.98, "effective_density_of_conduction_states_at_300_K_per_cm3": 2.4e+19, "conduction_bottom_at": "zone-boundary point k = (0, 0.5, 1)", "distance_to_the_next_conduction_band_eV": 1.46, "hole_mass_mₑ": 1.9, "hole_masses_by_direction_mₑ": {"in the ab plane": 1.6, "along c": 2.5}, "hole_density_of_states_mass_mₑ": 3.9, "effective_density_of_valence_states_at_300_K_per_cm3": 1.9e+20, "valence_top_at": "Γ", "distance_to_the_next_valence_band_eV": 0.0}, "ground_state": {"method": "r²SCAN+rVV10", "program": "dft", "energy_above_hull_meV_per_atom": 0, "magnetic_order": "none"}, "notes_on_the_results": {"notes": ["Two bands meet at the valence top, to within 5 meV.", "Spin–orbit coupling may invert these bands, which would make these masses false."]}, "run_times": {"this_property": ["r²SCAN+rVV10 single point with band energies, 2 runs (4 atoms, 49 k-points): 9 s (bands at 35 k-points) and 16 s (bands at 195 k-points) on 4 vCPUs (AMD EPYC).", "r²SCAN+rVV10 single point with band energies, 4 runs (4 atoms, 49 k-points): from 8 s (bands at 254 k-points) to 11 s (bands at 253 k-points) on 16 vCPUs (AMD EPYC), summing to 38 s.", "BoltzTraP2, band interpolation and Boltzmann transport (4 atoms, 3 bands, 709 irreducible k-points): 15 s on 4 vCPUs (Intel Xeon).", "Together these used 13 vCPU-minutes."]}}